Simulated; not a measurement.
{"formula": "CsPuGeTe3", "space_group": "P2_1/m", "property": "refractive index and optical absorption", "method": {"name": "r²SCAN+rVV10 by independent particles, moved to HSE06's gap, without excitons, local fields, phonons or spin–orbit coupling", "program": "dft", "known_error": "We have no test on magnets, and in our tests on 54 other crystals with direct gaps over 1.2 eV, it missed the refractive index measured below the gap by 3% on average."}, "notes": ["Spin–orbit coupling, which is left out, splits a partly filled f shell, and may change the gap and this spectrum markedly.", "The onsets share the error of HSE06's gap. We have no test on such magnets, and in our tests on four magnetic dioxides of actinides HSE06 missed the measured gap by 0.3 eV on average.", "Coordinates of k are in the reciprocal axes of the conventional cell.", "The remaining notes are on the crystal's structure and ground state.", "A partly filled 5f shell has several states in r²SCAN, and a calculation can end in one that is up to 0.1 eV per atom above the lowest, with another gap and another ranking of the magnetic orders.", "With moments on an open 5f shell, the gap in r²SCAN+rVV10 was typically one to two thirds of HSE06's in our tests, both without spin–orbit coupling, which may narrow them.", "With spin–orbit coupling a gap in r²SCAN+rVV10 is usually too narrow, so it needn't be nearer the real one than the gap without.", "r²SCAN+rVV10 can choose the wrong magnetic order, or give one to a crystal that really has none."], "caution": "Some of these results are doubtful; see the notes after them.", "values": {"refractive_index_at_long_wavelengths": 2.79, "electronic_permittivity": 7.77, "refractive_index_at_589_nm": 2.99, "refractive_index_at_589_nm_by_polarisation": {"at 12° from c": 2.75, "along b": 3.16, "at 35° from a": 3.1}, "birefringence_at_long_wavelengths": 0.56, "birefringence_at_589_nm": 0.417, "abbe_number": null, "onset_of_direct_absorption_at_1_per_μm_eV": 1.37, "onset_above_band_gap_eV": 0.31, "onset_of_direct_absorption_at_10_per_μm_eV": 2.01, "direct_absorption_at_589_nm_per_μm": 9.3, "efficiency_of_an_ideal_solar_cell_0.5_μm_thick_by_direct_absorption_percent": 24.9}, "structure": {"cell": {"a": 9.622, "b": 4.328, "c": 12.327, "beta": 112.74}, "sites": [["Cs", "2e", 0.2305, 0.25, 0.2812], ["Pu", "2e", 0.6282, 0.25, 0.1621], ["Ge", "2e", 0.1196, 0.25, 0.5513], ["Te", "2e", 0.1166, 0.25, 0.7662], ["Te", "2e", 0.6236, 0.25, 0.9064], ["Te", "2e", 0.6785, 0.25, 0.4315]], "relaxed_in": "r²SCAN+rVV10", "starting_structure": "a calculated one from the Alexandria database"}, "ground_state": {"method": "r²SCAN+rVV10", "program": "dft", "energy_above_hull_meV_per_atom": 36, "magnetic_order": "ferromagnetic", "kind_of_order_is_decided_in_this_method": false}, "notes_on_the_results": {"notes": ["Every transition is moved up by 0.59 eV, which makes the least direct gap 1.12 eV, as in HSE06. The band gap in HSE06 is 1.05 eV, and without a phonon or the flip of a spin nothing is absorbed between the two.", "The transition across r²SCAN+rVV10's least direct gap, at the zone-boundary point k = (0, 0, 0.5), is weak: its Kane energy 2|p|²/m is 0.07 eV, as a mean over polarisations. The first transition at that point whose mean Kane energy is 1 eV or more lies 0.87 eV higher.", "Some polarisation reaches 1 per μm at 1.34 eV, and at 1.68 eV all of them do, a spread of 0.34 eV. The first polarisation lies along b and the last at 21° from a, 90° apart.", "Up to 8 eV, the mean ε₂, smoothed by 0.1 eV, has peaks of 8.5 at 4.3 eV and 7.1 at 6.4 eV.", "Light of 589 nm lies above the direct gap, so the index there is the real part of a complex one, which we haven't tested and which can change fast with the wavelength. The mean index rises by 0.0843 from 656 to 486 nm, for an Abbe number of 23.7, which doesn't count, since the crystal absorbs at or near those wavelengths.", "Sunlight (AM1.5G) offers 45.6 mA/cm² above the band gap of 1.05 eV, of which a film 500 nm thick on a mirror, with no reflection at its front, absorbs 35.8 by direct transitions. With only the radiative loss of a perfect absorber with that gap, a film's efficiency would be 24.9%. That is as uncertain as the absorption near the edge.", "The shift exceeds the gap that it corrects, so the strength of the absorption near the edge is uncertain. Where that absorption is strong, the index is uncertain too, even at long wavelengths. In a magnet one shift for all transitions is crude, and those within an ion's own shell, which colour many such crystals, are missing. With Pu, spin–orbit coupling could lower the edge by anything from almost nothing to about 1.2 eV, and no value from this spectrum is corrected for that. If p, d or f levels of Pu and Te form a band edge, spin–orbit coupling mixes them, which can brighten a weak or forbidden transition, though not one that parity forbids, and can shrink the spread between polarisations. r²SCAN+rVV10 misplaces the f levels of Pu, so the transitions from or to them are unreliable.", "The remaining notes are on the crystal's structure and ground state.", "The ground state's moments on plutonium are the spins alone, without the orbital moments that spin–orbit coupling brings. The real moments on plutonium, and their order, may be quite different, or they may vanish.", "The magnetic order is undecided, since the lowest states are too close to rank with confidence."]}, "run_times": {"this_property": ["HSE06 single point with band energies, 2 runs (12 atoms, 18 k-points, bands at 9 k-points, spin-polarised): 32 to 57 min each on 16 vCPUs.", "PBEsol+U single point, 2 runs (12 atoms, 8 k-points, spin-polarised): 40 to 99 s each on 4 vCPUs (Intel Xeon).", "PBEsol+U search for the lowest filling of the orbitals (12 atoms, 8 k-points, spin-polarised, light settings): 8.4 min on 4 vCPUs (Intel Xeon).", "r²SCAN+rVV10 single point with independent-particle optics, 2 runs (12 atoms, 108 k-points, spin-polarised): 2.5 min (1 k-point for the optics, 46 empty bands) and 17 min (104 empty bands, k·p interpolation between the k-points) on 16 vCPUs.", "Together these used 30 vCPU-hours."]}}